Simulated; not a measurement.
{"formula": "Mn4N", "space_group": "Pm-3m", "property": "core-level shift in X-ray photoemission", "of": {"line": "N 1s", "reference": "TiN, in space group 225"}, "method": {"name": "r²SCAN without spin–orbit coupling, with a core electron lifted to the Fermi level on one atom in a supercell of 40 atoms, and the valence electrons relaxed (ΔSCF). Our own script subtracts the reference crystal's result", "program": "VASP 6.6.1", "known_error": "Our only tests on magnets were ten lines of Fe, Co, Ni, NiO, Co₃Sn₂S₂, CuBi₂O₄ and VN (to which r²SCAN gives moments), of which divalent Cu's lay 1.5 eV below the measured one, and the others from 0.7 below to 0.4 above, while in ionic oxides without moments most lines were about 1 eV too high."}, "notes": ["The spins were started in the crystal's ferrimagnetic order. The reference, TiN, is calculated with no moments allowed, so any shift includes what the moments themselves do.", "A positive shift is a higher binding energy than the reference's. The initial-state part is from the level's depth in the ground state, and the screening part is positive where the hole is screened less well than in the reference. Satellites, vibrations and surfaces are left out.", "The level's depth is from the crystal's own cell, and the screening part from two runs of the supercell with the same settings, with the hole and without. There the hole's atom is a species of its own, and the others may have softer PAW files.", "The reference was calculated at its measured structure.", "The remaining notes are on the crystal's structure and ground state.", "r²SCAN can give a metal moments that are too large, or that the real one lacks, and can choose the wrong order.", "r²SCAN's large moments on Mn made several metals' volumes over 5% too large in our tests."], "caution": "The crystal's structure or ground state is in some doubt; see the notes after the results.", "values": {"binding_energy_from_the_fermi_level_eV": 397.77, "binding_energy_shift_eV": 0.6, "initial_state_part_eV": 0.62, "screening_part_eV": -0.03, "counted_from": "the Fermi level", "reference_counted_from": "the Fermi level"}, "structure": {"cell": {"a": 3.973}, "sites": [["Mn", "1a", 0, 0, 0], ["Mn", "3c", 0, 0.5, 0.5], ["N", "1b", 0.5, 0.5, 0.5]], "relaxed_in": "r²SCAN", "starting_structure": "a calculated one from the Materials Project"}, "ground_state": {"method": "r²SCAN", "program": "our DFT code", "energy_above_hull_meV_per_atom": 0, "magnetic_order": "ferrimagnetic"}, "notes_on_the_results": {"notes": ["The remaining notes are on the crystal's structure and ground state.", "Learned potentials relaxed some other structures of this formula and put them higher, and DFT didn't calculate them, so one may still be lower."]}, "run_times": {"this_property": ["VASP, r²SCAN ground state with its core levels, 2 runs: 46 s (2 atoms, 22×22×22 k-mesh) and 84 s (5 atoms, 1,372 k-points, spin-polarised) on 16 vCPUs (AMD EPYC).", "VASP, r²SCAN ΔSCF core-level binding energy from a ground state and a core-hole run, 2 runs: 6.1 min (40 atoms, 54 k-points, spin-polarised) and 6.1 min (54 atoms, 4×4×4 k-mesh) on 16 vCPUs (AMD EPYC).", "Together these used 3.8 vCPU-hours.", "Its runs, timed or not, include those on its reference."]}}